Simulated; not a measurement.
{"formula": "RbPbScF6", "space_group": "Imma", "property": "relaxed structure and formation energy", "method": {"name": "r²SCAN", "program": "dft", "known_error": "On oxides and halides in our tests, it missed measured formation enthalpies by 0.07 eV per atom and volumes by 1% on average. Its competing phases and elements may have used any of our builds. Put on one zero, their energies agreed within 0.13 meV per atom in nine of ten, but about one magnetic run in fifty ended in another state."}, "notes": ["A learned potential took the relaxation's first steps, and DFT finished it. No distortion of lower symmetry was looked for, except any that an order of spins or orbitals brings, so the crystal may be unstable against one.", "The values with spin–orbit coupling rest on a further run, with no atom moved. All the others leave it out. In our tests on four compounds of Pb, formation energies lay 0.12 eV per atom below measured enthalpies on average without the coupling, and 0.03 below with it.", "The hull is built from a list of measured and predicted phases of these elements, in the same method. Most of those were relaxed by a learned potential and then loosely by DFT, which in a few left the potential's cell as it was.", "In our tests the cohesive energies of 22 transition metals missed by 0.4 eV per atom on average, and a compound carries its elements' errors in proportion.", "Without spin–orbit coupling, which lowers free atoms of Tl, Pb, Bi and Po, the cohesive energy is too high.", "A label such as F1 counts that element's sites, in the structure's order.", "The formation energy is relative to bcc Rb, fcc Pb, hcp Sc (ferromagnetic in r²SCAN, unlike the real metal; the moments lower that metal by about 40 meV per Sc atom) and F₂ molecules.", "Our list of phases has no other structure of this formula, so none was compared.", "The gap of a halide in r²SCAN is typically 25 to 35% too narrow, by our tests.", "With spin–orbit coupling a gap in r²SCAN is usually too narrow, so it needn't be nearer the real one than the gap without."], "values": {"formation_energy_eV_per_atom": -3.4, "energy_above_hull_meV_per_atom": 52, "cohesive_energy_eV_per_atom": 4.83, "band_gap_eV": 4.59, "gap_is_direct": true, "least_direct_gap_eV": 4.59, "density_g_per_cm3": 4.62, "volume_Å3_per_atom": 18.05, "magnetic_order": "none", "formation_energy_with_spin_orbit_eV_per_atom": -3.358, "band_gap_with_spin_orbit_eV": 4.24, "least_direct_gap_with_spin_orbit_eV": 4.24, "dimensions_of_bonding": 3, "is_polar": false, "nearest_neighbours_Å": {"Sc–F": 1.99, "Pb–F": 2.39, "Rb–F": 2.96}, "neighbours": {"Rb": "9 F (1 at 2.96, 4 at 3.07 and 4 at 3.14 Å)", "Pb": "8 F (2 at 2.39, 4 at 2.59 and 2 at 2.82 Å) [distorted PbF₈ hexagonal bipyramid]", "Sc": "6 F (4 at 1.99 and 2 at 2.04 Å) [ScF₆ octahedron, angles 84 to 96°]", "F1": "2 Sc at 2.04 Å (143° apart) and 2 Pb at 2.82 Å", "F2": "2 Pb at 2.39 Å (112° apart) and 1 Rb at 2.96 Å", "F3": "1 Sc at 1.99 Å, 1 Pb at 2.59 Å (Sc–F–Pb 113°) and 2 Rb at 3.07 and 3.14 Å"}, "shortest_distances_of_other_pairs_Å": {"Pb–Sc": 3.83, "Sc–Sc": 3.87, "Pb–Pb": 3.96}, "lowest_mixture_of_other_formulas": [{"formula": "RbSc2F7", "space_group": "Cmmm", "share_of_atoms": 0.37, "formation_energy_eV_per_atom": -4.064, "structure_is_by_analogy": true}, {"formula": "PbF2", "space_group": "Fm-3m", "share_of_atoms": 0.333, "formation_energy_eV_per_atom": -2.557, "structure_is_from": "the Materials Project"}, {"formula": "Rb2ScF5", "space_group": "C2/m", "share_of_atoms": 0.296, "formation_energy_eV_per_atom": -3.697, "structure_is_by_analogy": true}], "energy_above_that_mixture_meV_per_atom": 52}, "structure": {"cell": {"a": 7.733, "b": 7.927, "c": 10.601}, "sites": [["Rb", "4e", 0, 0.25, 0.594], ["Pb", "4a", 0, 0, 0], ["Sc", "4c", 0.25, 0.25, 0.25], ["F", "4e", 0, 0.25, 0.1887], ["F", "4e", 0, 0.25, 0.8732], ["F", "16j", 0.2165, 0.0734, 0.3816]], "relaxed_in": "r²SCAN", "before_relaxation": {"source": "a calculated one from the Alexandria database", "space_group": "Imma", "cell": {"a": 7.88, "b": 8.055, "c": 10.777}, "sites": [["Rb", "4e", 0, 0.25, 0.5982], ["Pb", "4a", 0, 0, 0], ["Sc", "4c", 0.25, 0.25, 0.25], ["F", "4e", 0, 0.25, 0.1954], ["F", "4e", 0, 0.25, 0.8761], ["F", "16j", 0.2211, 0.074, 0.3812]]}}, "notes_on_the_results": {"notes": ["Through its 8 F, Pb shares edges with 2 Pb and 4 Sc. Through its 6 F, Sc shares edges with 4 Pb, and corners with 2 Sc (Sc–F–Sc 143°). That count leaves out Rb.", "No moments survive from a start with parallel spins.", "The band gap is direct, at the zone-boundary point k = (0, 0, 1). Here k is in the reciprocal axes of the conventional cell."]}, "run_times": {"relaxation_and_ground_state": ["The learned potential PET-MAD, first guess at the structure, which DFT may not use (18 atoms): 8 s on 4 vCPUs (AMD EPYC).", "r²SCAN single point, 3 runs (18 atoms): from 6 s (3×3×3 k-mesh) to 16 s (3×3×3 k-mesh, spin-polarised) on 4 vCPUs (Intel Xeon), summing to 37 s.", "r²SCAN relaxation (18 atoms, 3×3×3 k-mesh, 5 steps): 18 s on 4 vCPUs (Intel Xeon).", "r²SCAN single point with band energies (18 atoms, 3×3×3 k-mesh, bands at 56 k-points): 11 s on 16 vCPUs (Intel Xeon).", "r²SCAN single point with band energies (18 atoms, 3×3×3 k-mesh, bands at 11 k-points): 12 s on 4 vCPUs (Intel Xeon).", "r²SCAN+SOC single point with band energies, 2 runs (18 atoms, 3×3×3 k-mesh): 8 s (with a search for the band edges over many further k-points) and 10 s (bands at 9 k-points) on 16 vCPUs (Intel Xeon).", "Together these used 13 vCPU-minutes."]}}